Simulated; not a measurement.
{"formula": "TaNbVRu", "space_group": "F-43m", "property": "plasma frequency and Fermi velocity", "method": {"name": "r²SCAN", "program": "The DFT code and BoltzTraP2 26.3.1", "known_error": "In our tests on 28 metals, its plasma frequencies missed the measured ones by 13% in the median and were mostly too high, most of all in the magnets Fe and FeSn, at 1.7 and 2.6 times the measured."}, "notes": ["BoltzTraP2 interpolated the bands from 120 irreducible k-points. The sums over the Fermi surface are at 300 K, without spin–orbit coupling. The plasma frequency is Drude's, unscreened. All electrons are taken to have one mean free path λ, which isn't calculated. Correlations that make electrons heavier are left out.", "These are the figures of the magnetic order that is given, and can change much with that order.", "The remaining notes are on the crystal's structure and ground state.", "r²SCAN can give a metal moments that are too large, or that the real one lacks, and can choose the wrong order."], "structure": {"cell": {"a": 6.301}, "sites": [["Ta", "4a", 0, 0, 0], ["Nb", "4b", 0.5, 0.5, 0.5], ["V", "4c", 0.25, 0.25, 0.25], ["Ru", "4d", 0.75, 0.75, 0.75]], "relaxed_in": "r²SCAN", "starting_structure": "a calculated one from the Alexandria database"}, "values": {"plasma_frequency_eV": 4.97, "rms_fermi_velocity_1e5_m_per_s": 5.64, "resistivity_times_mean_free_path_1e-16_ohm_m2": 11.9, "spin_polarisation_of_current_percent": -59}, "ground_state": {"method": "r²SCAN", "program": "dft", "energy_above_hull_meV_per_atom": 39, "magnetic_order": "ferromagnetic"}, "notes_on_the_results": {"notes": ["The mean plasma frequency is 2.26 eV for the majority spin and 4.43 eV for the minority spin, which add in squares. In these sums the two spins have 0.06 and 0.41 states per eV and atom, with root-mean-square velocities of 7.10 and 5.38 × 10⁵ m/s. With one relaxation time, the current's spin polarisation is 59%, in favour of the minority spin."]}, "run_times": {"this_property": ["r²SCAN single point with band energies, 2 runs (4 atoms, 3,456 k-points, spin-polarised): 19 s (bands at 56 k-points) and 22 s (bands at 120 k-points) on 4 vCPUs (AMD EPYC).", "r²SCAN single point with band energies (4 atoms, 3,456 k-points, bands at 320 k-points, spin-polarised): 10 s on 16 vCPUs (AMD EPYC).", "BoltzTraP2, band interpolation and Boltzmann transport, 2 runs (4 atoms): 15 s (9 bands, 56 irreducible k-points) and 17 s (10 bands, 120 irreducible k-points) on 4 vCPUs (AMD EPYC).", "Together these used 7.5 vCPU-minutes."]}}